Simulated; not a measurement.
{"material": "amorphous SiO₂/largely crystalline HfO₂ with an oxide layer of 75% Y and 25% P", "family": "dipole layers between amorphous silica and largely crystalline hafnia", "design": {"dopant": "P", "codopant": "Y", "share": 75}, "added_cations_1e14_per_cm2": {"P": 1.81, "Y": 5.44}, "method": "Learned potentials made this structure. NEP89 quenched the two films, and PET-MAD relaxed them, and then, with every mass set to 25 u, melted the middle of the stack at 5000 K, held it at 3200 K for 4.5 ps, cooled it to 1400 K in 9 ps and then to 100 K, and relaxed it. r²SCAN at 500 eV (PAW, Γ point, dipole correction) then relaxed it for up to 12 steps, towards 0.12 eV/Å. Atoms tagged 0 stayed where the potentials put them, and those tagged 2 moved as one body. The undoped stacks' and crystalline oxides' values were calculated beforehand in the DFT code, with the same PAW files. A threshold shift is the vacuum step of a blank, which is the same stack with a layer of HfO₂, less this stack's. In trials with P alone, no chain of bonds joined the silica to the hafnia in 3 of 16 cells. The shift of such a cell is that of two separate faces with the oxide between them, and not of a bonded gate stack.", "check_against_measurements": "This method missed its check: for six elements, differences between mean shifts were 0.32 V off, where 0.25 was allowed and predicting no change gives 0.44. That supports a large change's direction, and not its size. The other quantities are unchecked. No measured shift was compared for P. Measured with Y alone, in other stacks: −0.14 V for 0.1 nm of its oxide, and −0.22 V for 0.7 nm (Zheng et al., IEEE Transactions on Electron Devices, 2022).", "limits": "There is no silicon channel, gate metal or fixed charge, and the layer was put at the interface by hand. The potentials have no explicit long-range electrostatics. PET-MAD's energies favour large dipoles more than r²SCAN's do, so it probably exaggerates differences between layers. The slab's free faces can set its gap. The melt's height is fixed by an assumed volume for each oxide, which the added thickness mostly repeats.", "note": "This is one small glass. Its step scatters from glass to glass by 0.6 to 1.2 V, depending on the layer, so only the mean of many is a prediction. A state's shares are as the DFT code divides it among the atoms, and another division would give other shares.", "zero_of_the_shifts": "The blank only adds HfO₂ to HfO₂, which should shift nothing, yet its vacuum step lies 0.26 ± 0.05 V from that of the stack with no layer, for an unknown cause. So the zero of these shifts is unsure by about that much, and those from the blank were mostly more negative than the measured ones.", "threshold_shift_of_all_cells_V": {"mean": -0.339, "standard_error": 0.076, "cells": 128, "mean_from_the_stack_with_no_layer": -0.074}, "r2SCAN": {"vacuum_step_hafnia_less_silica_eV": -1.222, "slab_gap_eV": 4.207, "highest_filled_state_shares": {"O": 0.95, "Si": 0.01, "Hf": 0.02, "Y": 0.03, "P": 0.0}, "lowest_empty_state_shares": {"O": 0.41, "Si": 0.0, "Hf": 0.58, "Y": 0.0, "P": 0.0}, "threshold_shift_V": 0.474, "largest_force_left_eV_per_angstrom": 0.782, "dopants": {"P": {"effective_coordination_number": 3.92, "oxygen_bond_angstrom": 1.539, "share_of_its_oxygens_on_Si": 0.25, "share_of_its_oxygens_on_Hf": 0.38}, "Y": {"effective_coordination_number": 4.96, "oxygen_bond_angstrom": 2.246, "share_of_its_oxygens_on_Si": 0.31, "share_of_its_oxygens_on_Hf": 0.62}}, "Si_O_Si_bridges": 43, "oxygens_on_one_Si": 10, "O_O_bonds": 0}, "structure_from_the_learned_potentials": {"cell_angstrom": [10.5, 10.5, 29.0], "elements": "O Si Si O Si Si O O O O O O O O Si Si O Si O O Si O Si O O O O O O O O O Si Si Si Si O Si O O O O O O O O O Si Si Si O O Si O Si Si Si O O Si O Si O O O O O O O O Si O O O O Hf O Hf Hf O O Hf O O Hf O O O O O O O O O Hf O O O O Hf Hf O Hf Hf Hf O O Hf O Hf O O Hf Hf Hf O Hf O Hf Hf O Hf O O O O O O O O O O O O Hf O O Hf O O Hf Hf O O O O Y O Y P Y O Y O O O P O Y O O O O O O Y", "tags": "0011110101001001111010101000011110000011100111111000010001011110000010012121122121112112222211121212122112222122222112121111111221211112222112121111111111111111111111", "positions_angstrom": [[3.792, 8.636, 7.505], [7.759, 6.128, 5.772], [9.893, 1.373, 9.394], [8.003, 10.333, 12.131], [0.12, 8.759, 8.848], [2.074, 9.568, 10.991], [2.529, 9.743, 5.576], [4.14, 5.098, 9.672], [0.84, 8.974, 7.379], [9.677, 7.446, 8.74], [9.82, 1.981, 7.908], [0.315, 0.647, 5.888], [1.202, 8.561, 10.072], [5.934, 2.507, 5.482], [5.158, 8.145, 8.246], [7.482, 0.983, 11.216], [8.641, 6.939, 11.559], [3.174, 1.18, 8.897], [6.828, 2.271, 12.061], [5.305, 6.587, 7.864], [1.894, 2.818, 10.85], [7.894, 6.068, 7.383], [3.704, 4.976, 11.198], [7.062, 10.428, 5.436], [6.102, 3.028, 9.651], [6.581, 5.103, 5.324], [7.075, 1.338, 7.634], [5.059, 8.904, 5.199], [7.426, 7.683, 5.363], [3.181, 8.778, 11.827], [5.411, 2.254, 14.946], [6.344, 0.522, 10.103], [8.57, 5.376, 11.283], [0.003, 4.905, 5.911], [1.467, 10.311, 6.661], [2.9, 5.617, 5.705], [6.392, 8.9, 7.504], [5.436, 4.038, 5.789], [6.984, 4.868, 11.446], [4.015, 6.416, 11.834], [8.588, 1.699, 10.259], [0.161, 3.307, 5.758], [8.515, 2.015, 5.585], [5.001, 8.191, 9.897], [0.557, 2.188, 10.214], [9.412, 4.453, 12.264], [2.989, 2.586, 9.679], [0.324, 5.345, 16.23], [6.078, 1.571, 8.886], [7.073, 1.446, 6.016], [10.377, 5.223, 7.51], [4.625, 1.343, 8.213], [3.629, 8.592, 5.869], [8.889, 5.054, 9.697], [6.535, 8.962, 5.865], [9.963, 1.967, 6.288], [4.356, 5.309, 8.129], [4.742, 3.898, 11.932], [9.2, 5.596, 5.19], [6.191, 3.494, 11.193], [2.92, 0.071, 10.044], [4.539, 7.956, 11.48], [10.004, 10.242, 9.247], [1.372, 5.433, 5.237], [4.016, 4.548, 5.118], [2.956, 5.472, 7.331], [5.168, 4.098, 7.405], [2.117, 0.875, 7.735], [2.188, 4.379, 11.28], [3.246, 7.139, 5.298], [9.157, 5.873, 8.363], [6.75, 7.276, 16.718], [4.216, 7.375, 23.882], [1.614, 6.29, 16.51], [0.719, 10.19, 23.837], [5.914, 0.218, 19.862], [4.563, 9.135, 19.668], [0.718, 3.57, 22.347], [4.219, 8.821, 22.36], [0.373, 6.266, 19.776], [5.97, 4.985, 21.865], [2.21, 5.523, 19.898], [1.631, 9.368, 17.449], [4.476, 5.863, 15.477], [4.218, 3.569, 22.349], [8.449, 8.458, 15.05], [2.128, 1.314, 18.023], [5.97, 10.235, 21.875], [0.717, 4.935, 23.822], [7.716, 10.189, 23.836], [7.72, 4.936, 23.822], [2.468, 4.984, 21.866], [7.778, 3.724, 20.264], [2.73, 4.45, 18.245], [3.44, 10.015, 18.019], [7.716, 2.131, 23.878], [9.361, 0.857, 18.027], [7.716, 7.376, 23.88], [9.231, 8.803, 17.908], [5.967, 6.231, 23.452], [9.156, 10.053, 19.619], [4.216, 2.129, 23.88], [0.718, 8.823, 22.362], [8.198, 6.45, 15.631], [0.579, 7.896, 18.299], [2.469, 2.455, 22.065], [9.468, 7.708, 22.07], [7.718, 8.822, 22.361], [9.467, 10.235, 21.88], [3.537, 6.318, 17.203], [5.967, 7.708, 22.069], [2.467, 10.236, 21.878], [9.467, 6.23, 23.452], [9.466, 0.988, 23.461], [2.468, 6.231, 23.452], [0.369, 9.01, 20.014], [9.227, 5.102, 19.55], [0.718, 2.132, 23.877], [7.911, 2.397, 18.424], [5.967, 0.984, 23.459], [6.153, 3.368, 18.268], [2.748, 2.663, 19.294], [9.381, 3.648, 18.26], [4.506, 0.682, 16.693], [1.138, 3.638, 20.183], [4.878, 6.096, 18.758], [4.238, 1.203, 19.455], [9.467, 2.456, 22.066], [4.222, 10.187, 23.834], [7.532, 6.098, 19.384], [4.219, 4.935, 23.822], [7.718, 4.401, 15.283], [2.502, 7.202, 18.859], [1.74, 0.82, 14.441], [8.217, 10.038, 16.428], [9.469, 4.984, 21.864], [5.966, 2.456, 22.066], [7.716, 3.57, 22.348], [2.468, 7.71, 22.07], [4.134, 3.875, 20.307], [5.961, 4.677, 19.668], [2.468, 0.986, 23.46], [7.599, 8.96, 20.296], [0.718, 7.376, 23.881], [2.246, 2.001, 12.242], [7.731, 1.143, 20.012], [5.411, 7.972, 15.069], [1.12, 10.324, 12.123], [9.481, 3.596, 14.146], [5.744, 1.094, 15.864], [7.847, 8.363, 12.845], [9.76, 6.067, 17.35], [0.624, 1.39, 16.419], [10.41, 1.856, 13.084], [5.611, 8.36, 12.604], [10.039, 5.756, 14.85], [1.214, 1.11, 13.056], [6.268, 10.236, 15.232], [5.786, 4.468, 14.399], [6.834, 6.541, 14.125], [0.483, 3.716, 16.003], [7.044, 1.481, 16.662], [4.148, 8.289, 16.937], [9.379, 0.705, 15.441], [6.68, 9.971, 18.133], [6.312, 7.842, 18.733]]}, "structure_after_r2SCAN": {"cell_angstrom": [10.5, 10.5, 29.0], "elements": "O Si Si O Si Si O O O O O O O O Si Si O Si O O Si O Si O O O O O O O O O Si Si Si Si O Si O O O O O O O O O Si Si Si O O Si O Si Si Si O O Si O Si O O O O O O O O Si O O O O Hf O Hf Hf O O Hf O O Hf O O O O O O O O O Hf O O O O Hf Hf O Hf Hf Hf O O Hf O Hf O O Hf Hf Hf O Hf O Hf Hf O Hf O O O O O O O O O O O O Hf O O Hf O O Hf Hf O O O O Y O Y P Y O Y O O O P O Y O O O O O O Y", "tags": "0011110101001001111010101000011110000011100111111000010001011110000010012121122121112112222211121212122112222122222112121111111221211112222112121111111111111111111111", "positions_angstrom": [[3.792, 8.636, 7.505], [7.759, 6.128, 5.772], [9.885, 1.3, 9.376], [7.772, 10.396, 12.256], [0.166, 8.694, 8.84], [2.232, 9.328, 10.86], [2.529, 9.743, 5.576], [4.041, 5.014, 9.649], [0.84, 8.974, 7.379], [9.65, 7.452, 8.721], [9.82, 1.981, 7.908], [0.315, 0.647, 5.888], [1.338, 8.346, 9.941], [5.934, 2.507, 5.482], [5.158, 8.145, 8.246], [7.392, 0.961, 11.196], [8.696, 6.874, 11.764], [3.195, 1.083, 8.9], [6.884, 2.384, 12.03], [5.305, 6.587, 7.864], [1.846, 2.63, 10.948], [7.894, 6.068, 7.383], [3.63, 4.814, 11.177], [7.062, 10.428, 5.436], [6.162, 3.024, 9.584], [6.581, 5.103, 5.324], [7.075, 1.338, 7.634], [5.059, 8.904, 5.199], [7.426, 7.683, 5.363], [3.335, 8.656, 11.812], [5.114, 0.836, 14.511], [6.237, 0.535, 10.117], [8.495, 5.372, 11.262], [0.003, 4.905, 5.911], [1.467, 10.311, 6.661], [2.9, 5.617, 5.705], [6.392, 8.9, 7.504], [5.436, 4.038, 5.789], [6.863, 5.031, 11.135], [3.879, 6.255, 11.833], [8.544, 1.554, 10.219], [0.161, 3.307, 5.758], [8.515, 2.015, 5.585], [5.025, 8.097, 9.878], [0.511, 2.095, 10.246], [9.164, 4.162, 12.058], [2.986, 2.39, 9.829], [-0.238, 4.148, 15.983], [6.07, 1.57, 8.867], [7.073, 1.446, 6.016], [10.377, 5.223, 7.51], [4.625, 1.343, 8.213], [3.629, 8.592, 5.869], [8.941, 5.104, 9.707], [6.535, 8.962, 5.865], [9.963, 1.967, 6.288], [4.356, 5.309, 8.129], [4.715, 3.72, 11.81], [9.2, 5.596, 5.19], [6.216, 3.589, 11.084], [3.051, -0.146, 9.929], [4.614, 7.718, 11.43], [10.085, 10.176, 9.288], [1.372, 5.433, 5.237], [4.016, 4.548, 5.118], [2.956, 5.472, 7.331], [5.168, 4.098, 7.405], [2.117, 0.875, 7.735], [2.141, 4.185, 11.367], [3.246, 7.139, 5.298], [9.157, 5.873, 8.363], [6.297, 6.268, 16.359], [3.698, 5.892, 23.544], [1.035, 5.081, 16.362], [0.2, 8.707, 23.499], [5.402, -1.162, 19.56], [4.126, 7.746, 19.254], [0.2, 2.087, 22.009], [3.7, 7.338, 22.022], [-0.095, 4.768, 19.476], [5.452, 3.502, 21.527], [1.748, 4.017, 19.56], [1.218, 7.915, 17.32], [3.955, 4.52, 15.171], [3.699, 2.086, 22.011], [8.16, 7.168, 14.859], [1.652, -0.007, 17.422], [5.452, 8.752, 21.537], [0.199, 3.452, 23.484], [7.197, 8.706, 23.498], [7.202, 3.453, 23.484], [1.95, 3.501, 21.528], [7.282, 2.296, 19.906], [2.278, 3.065, 17.816], [3.002, 8.669, 17.599], [7.197, 0.648, 23.54], [8.881, -0.564, 17.727], [7.197, 5.893, 23.542], [8.795, 7.366, 17.699], [5.448, 4.748, 23.114], [8.671, 8.626, 19.361], [3.697, 0.646, 23.542], [0.2, 7.34, 22.024], [7.653, 5.251, 15.321], [0.153, 6.463, 18.096], [1.95, 0.972, 21.726], [8.95, 6.226, 21.732], [7.199, 7.34, 22.022], [8.948, 8.752, 21.542], [3.048, 5.018, 16.871], [5.448, 6.225, 21.731], [1.949, 8.753, 21.539], [8.949, 4.747, 23.114], [8.948, -0.495, 23.123], [1.949, 4.748, 23.114], [-0.118, 7.561, 19.798], [8.738, 3.674, 19.161], [0.199, 0.649, 23.538], [7.415, 0.958, 18.15], [5.449, -0.499, 23.12], [5.6, 1.84, 18.006], [2.286, 1.256, 18.771], [8.925, 2.155, 17.904], [4.181, -0.694, 16.276], [0.704, 2.109, 19.778], [4.49, 4.667, 18.282], [3.69, -0.234, 19.05], [8.948, 0.973, 21.728], [3.703, 8.704, 23.496], [7.035, 4.665, 19.043], [3.7, 3.452, 23.484], [7.284, 3.17, 15.086], [2.094, 5.737, 18.661], [1.544, 0.224, 14.34], [7.828, 8.622, 16.279], [8.95, 3.501, 21.526], [5.447, 0.973, 21.727], [7.198, 2.088, 22.009], [1.95, 6.227, 21.732], [3.602, 2.48, 19.945], [5.456, 3.253, 19.316], [1.949, -0.497, 23.121], [7.11, 7.519, 19.976], [0.199, 5.893, 23.543], [2.092, 1.779, 12.351], [7.248, -0.285, 19.765], [4.948, 6.7, 14.624], [1.176, 10.022, 11.903], [8.939, 2.824, 13.632], [5.432, -0.276, 15.492], [7.924, 8.399, 13.026], [9.18, 4.677, 17.149], [-0.069, 0.377, 16.093], [10.236, 1.216, 12.961], [5.778, 7.804, 12.515], [9.551, 4.74, 14.641], [1.12, 0.67, 12.972], [6.026, 8.884, 14.901], [5.33, 3.102, 14.234], [6.267, 5.2, 13.907], [-0.1, 2.58, 15.594], [6.696, 0.156, 16.313], [3.65, 6.966, 16.533], [9.02, -0.883, 15.053], [6.275, 8.669, 17.868], [5.853, 6.459, 18.418]]}, "run_times": ["melt and quench of 2 cells with the learned potential PET-MAD, 64 runs (166 atoms): 2,109 to 5,119 s each on 4 vCPUs (AMD EPYC, Intel Xeon).", "r²SCAN relaxation, 128 runs (166 atoms): 110 to 1,414 s each on 16 vCPUs (AMD EPYC, Intel Xeon).", "HSE06 single point, 4 runs (166 atoms): 738 to 1,141 s each on 16 vCPUs (Intel Xeon)."]}